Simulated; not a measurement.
{"formula": "Ir6Zn5Ga", "space_group": "Immm", "property": "Mössbauer parameters", "of": {"nucleus": "193Ir"}, "method": {"name": "r²SCAN", "program": "dft", "known_error": "These runs use's own PAW data, which differ from the ground state's."}, "notes": ["Spin–orbit coupling is left out, which can move the gradients at and beside Ir. In our tests it moved some heavy elements' by next to nothing, and Bi's in Bi₂Se₃ by over half."], "caution": "Some of these results are doubtful; see the notes after them.", "values": {"sites": {"Ir1": {"isomer_shift_mm_per_s": -1.22, "quadrupole_splitting_mm_per_s": -0.32}, "Ir2": {"isomer_shift_mm_per_s": -1.18, "quadrupole_splitting_mm_per_s": null}}, "mean_isomer_shift_mm_per_s": -1.19}, "structure": {"cell": {"a": 4.249, "b": 6.012, "c": 12.748}, "sites": [["Ir", "4g", 0, 0.2534, 0], ["Ir", "8l", 0, 0.2483, 0.3348], ["Zn", "2b", 0, 0.5, 0.5], ["Zn", "4i", 0, 0, 0.1665], ["Zn", "4j", 0.5, 0, 0.3304], ["Ga", "2c", 0.5, 0.5, 0]], "relaxed_in": "r²SCAN", "starting_structure": "a calculated one from the Alexandria database"}, "ground_state": {"method": "r²SCAN", "program": "dft", "energy_above_hull_meV_per_atom": 37, "magnetic_order": "none"}, "notes_on_the_results": {"notes": ["The parameters are for atoms at rest. Velocities are for the γ ray of 73 keV. The splitting has the sign of eQVzz, for the ground level's tabulated quadrupole moment Q of +751 mb (Stone, IAEA, INDC(NDS)-0833, 2021). A site's number counts its element's sites in the structure's order.", "At Ir1, a coarser mesh of k-points changes the quadrupole splitting by 0.09 mm/s.", "So its gradient, in 10²¹ V/m², isn't given as a value: Vzz = −2.03 along c and η = 0.32.", "At Ir2 the quadrupole splitting comes out as 0.23 mm/s in size. That isn't given as a value, since a coarser mesh of k-points changes it by 0.12 mm/s.", "By Löwdin's projections in the DFT code, Ir1's d orbitals hold 8.36 electrons, and dxy + dx²−y² − (dxz + dyz)/2 − dz² is −0.05, with z along the axis of Vzz. These counts move charge from anions to cations, so they compare only between sites with like neighbours, and to about 0.03 electron. A positive imbalance makes Vzz more positive, but uneven p orbitals, which aren't counted, often outweigh it.", "The isomer shift is against Ir metal, from the density at the nucleus by a straight line that is fitted to the measured shifts of 7 sites. So few sites make the known error itself unsure, and five of them are complex ions, which we calculated in salts of our own choice."]}, "run_times": {"this_property": ["r²SCAN single point with electric field gradients (12 atoms, 1,125 k-points): 80 s on 4 vCPUs (Intel Xeon).", "r²SCAN single point with electric field gradients on a coarser k-mesh as a check (12 atoms, 540 k-points): 30 s on 4 vCPUs (Intel Xeon).", "r²SCAN single point (12 atoms, 540 k-points): 35 s on 4 vCPUs (AMD EPYC).", "Together these used 9.7 vCPU-minutes."]}}